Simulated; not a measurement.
{"fragment": "CF2", "formula": "CF2", "face": "Ir(100)", "about": "Part of a network of reactions for the thermal atomic layer deposition of Ir on itself. The slab was cut from the crystal at rev-vdW-DF2's lattice (a = 3.859 Å), and is 7.7 Å thick, with its lowest 60% of atoms held. In rev-vdW-DF2 its surface energy is 22% above that of the lowest face that was tried, (111). In rev-vdW-DF2's tests of this slab with Cl, CO and an adatom, a finer k-mesh than the energies' moved an energy of adsorption by up to 0.009 eV (0.5%), a wider cell (where the site was the same) by 0.02 eV (0.9%), and more held layers by 0.06 eV (3.3%), where the percentages are of those energies' mean size. This face is as it was cut. A real clean Ir(100) takes on a denser, nearly hexagonal top layer, which many adsorbates undo, and which wasn't calculated.", "method": "Plane-wave PAW DFT. rev-vdW-DF2 made the structures and vibrations, from starts that learned potentials proposed, and r²SCAN+rVV10, optB88-vdW and RPBE are single points on those structures. optB88-vdW is close kin to rev-vdW-DF2, so their agreement shows little, and RPBE has no dispersion, so it binds large fragments too weakly. A star marks what is adsorbed. Each fragment is alone in its cell on a clean face, where a film that grows is crowded and rough. Energies are electronic, with no zero-point energy unless they say so. The slab is Ir80, with its lowest 48 atoms held, in a cell of 1.19 nm² by 22.5 Å, with a dipole correction. Its k-mesh is 2×2 shifted for structures and 3×3 shifted for energies, which are extrapolated from a Gaussian smearing of 0.2 eV. Each energy had a search for lower electronic states. rev-vdW-DF2's also tested for a magnet, and the other methods have spin only where it found one. Free molecules and solids were relaxed in rev-vdW-DF2 too, in cells and meshes of their own, and each method has one cutoff for them and the slab. Atoms count as bonded within 1.22 times the sum of their covalent radii plus 0.1 Å, and hollows of different stacking aren't told apart. Wavenumbers are with the slab held still, so by the reduced mass the stretch of a bond to one of its atoms is too low, by up to about half where that atom is much the lighter.", "search": "The learned potential PET-MAD relaxed 112 starts, which were made by docking it at random sites. It then tried 64 changes to the lowest. Another learned potential relaxed 144 more starts. DFT relaxed 4 of the proposed structures.", "known_errors": ["Against 9 binding energies of H, O and small molecules on Ru, Rh and Ir, derived from measurements, the mean absolute error was 0.33 eV (29% of the mean size) in rev-vdW-DF2, 0.49 (43%) in r²SCAN+rVV10, 0.33 (29%) in optB88-vdW and 0.29 (25%) in RPBE. In rev-vdW-DF2, all of them were too strong. RPBE's error is mostly that of NH₃ and two alkanes, which it binds too weakly or not at all. In rev-vdW-DF2, 7 differences between them of over 0.2 eV (0.61 on average) were 25% off, and 100% had the right sign. So rev-vdW-DF2 missed our pass mark (0.2 eV and 25%, with differences under 50% off and 85% right in sign). Trends between faces are barely tested. No measured case had a halogen, a precursor or a large ligand, or was on Mo or a compound.", "A random 75 early fragments were searched again, about three times as hard and from another seed. In rev-vdW-DF2 that found a state over 0.1 eV lower (3% of a mean formation energy) in 6 of them, by at most 0.8 eV. The larger ones among them had had about 50 to 65 starts on PET-MAD, where later ones have 112."], "first_starts_that_became_something_else_on_PET-MAD": {"CF* + F*": 3}, "formation_energy_eV": {"reaction": "2 HF(g) + CH4(g) → CF2* + 3 H2(g)", "rev-vdW-DF2": 1.54, "r²SCAN+rVV10": 1.52, "optB88-vdW": 1.5, "RPBE": 2.28, "range": "0.78 eV, 46% of their mean size (0.04 eV without RPBE)", "signs": "agree"}, "in_rev-vdW-DF2": {"bonded": "C to 2 Ir", "bonds_to_the_slab_Å": {"C2–Ir(s)": [2.08, 2.08]}, "own_bonds_Å": {"F1–C2": 1.36, "C2–F3": 1.36}, "bader_charge_e": -0.3, "bader_charges_e": {"F1": -0.62, "C2": 0.95, "F3": -0.62}, "work_function_eV": {"clean": 5.81, "with_it": 5.94}, "d_band_centre_of_the_bonded_atoms_when_clean_eV": -2.02, "largest_move_of_a_slab_atom_Å": 0.08, "wavenumbers_cm-1": "71 152 156 273 278 469 603 979 1016", "poses_and_their_eV_above_it_on_the_structures_mesh": [["C to 2 Ir", 0.0], ["C to 1 Ir", 0.27]], "structure_Å": "F1 0.00 0.00 2.49; C2 0.00 1.08 1.67; F3 0.00 2.15 2.49; Ir(s) -1.34 1.08 0.07; Ir(s) 1.34 1.08 0.07"}, "run_times": ["a search for a fragment's poses with the learned potential PET-MAD (83 atoms): 614 s on 16 vCPUs (Intel Xeon).", "relaxations with a learned potential, and not DFT (83 atoms): 8 s on one shared H100.", "rev-vdW-DF2 relaxation of a slab, 5 runs (80 to 83 atoms): 58 to 280 s each on 16 vCPUs (AMD EPYC, Intel Xeon).", "rev-vdW-DF2 single point on a slab, with a search for lower electronic states, 3 runs (80 to 83 atoms): 42 to 666 s each on 16 vCPUs (AMD EPYC, Intel Xeon).", "r²SCAN+rVV10 single point on a slab, with a search for lower electronic states, 2 runs (80 to 83 atoms): 184 to 256 s each on 16 vCPUs (AMD EPYC).", "optB88-vdW single point on a slab, with a search for lower electronic states, 2 runs (80 to 83 atoms): 76 to 99 s each on 16 vCPUs (Intel Xeon).", "RPBE single point on a slab, with a search for lower electronic states, 2 runs (80 to 83 atoms): 49 to 84 s each on 16 vCPUs (AMD EPYC, Intel Xeon).", "rev-vdW-DF2 force constants of an adsorbate by finite differences in the DFT code (83 atoms): 616 s on 16 vCPUs (Intel Xeon)."]}